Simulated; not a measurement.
{"formula": "Ga2S3", "space_group": "Cc", "property": "point defect", "of": {"defect": "Sn on Ga's site", "site": ["Ga", "4a", 0, 0.0663, 0]}, "method": {"name": "HSE06 supercell at one k-point, with the atoms held where r²SCAN left them after a search in PBEsol, and corrected for its size", "program": "VASP 6.6.1, with our DFT code for the band gap and the permittivities, and pydefect 0.10.1 for the correction", "known_error": "Twenty donors' levels were 0.13 eV from measured ones on average, but the eight deeper than 0.1 eV were 0.3 off and the worst 1.2."}, "notes": ["Only the nearest neighbours are listed, so longer bonds may be left out.", "The remaining notes are on the crystal's structure and ground state.", "The gap in r²SCAN is typically 20 to 30% too narrow, by our tests."], "caution": "Some of these results are doubtful; see the notes after them.", "values": {"host_band_gap_eV": 2.94, "stable_charges": [1, 0, -1], "transition_levels": [{"charges": "+1/0", "above_valence_band_eV": 1.86, "below_conduction_band_eV": 1.09}, {"charges": "0/-1", "above_valence_band_eV": 1.95, "below_conduction_band_eV": 1.0}]}, "structure": {"cell": {"a": 11.254, "b": 6.459, "c": 7.059, "beta": 121.07}, "sites": [["Ga", "4a", 0, 0.0663, 0], ["Ga", "4a", 0.159, 0.4024, 0.4902], ["S", "4a", 0.0304, 0.4128, 0.1076], ["S", "4a", 0.202, 0.0894, 0.6343], ["S", "4a", 0.3631, 0.4129, 0.117]], "relaxed_in": "r²SCAN", "starting_structure": "a measured one from the Crystallography Open Database"}, "ground_state": {"method": "r²SCAN", "program": "our DFT code", "energy_above_hull_meV_per_atom": 0, "magnetic_order": "none"}, "notes_on_the_results": {"notes": ["Charges from +1 to −1 were calculated, in a supercell of 50 atoms whose images lie 9.7 Å apart. There, at one mean-value k-point, away from Γ, VASP relaxed ten defect structures with PBEsol, and then, with r²SCAN, the best at each charge that the defect held. A relaxation stops, often at its first step in the second functional, once it is predicted to gain under 4 meV more in the first or 8 meV in the second, and that gain is counted. One that runs out of steps may have up to 50 meV left. The size correction (after Kumagai and Oba) uses a static permittivity of 7.8 to 11.7 by axis. Of two sites it is on the one that is lowest at a charge of +1, by 0.05 eV in PBEsol. Its other charges were started only there, and on another site its levels may differ.", "VASP then ran HSE06 on three of the defect's structures and on the perfect cell, with the atoms held. Those are the states that were stable in r²SCAN or might become so, and the hybrid hasn't tested any other charge. The valence-band top is the perfect cell's highest level, moved by r²SCAN's step from its k-point to the true top, and the gap of 2.9 eV is HSE06's by our DFT code.", "As the Fermi level rises through the gap, the defect's charge goes from +1 to 0, then −1. (+1/0) lies 1.86 eV above the valence-band top and 1.09 eV below the conduction-band bottom. (0/−1) lies 1.95 eV above the valence-band top and 1.00 eV below the conduction-band bottom.", "Counting from the valence-band top, the study from r²SCAN's energies, in the same gap, has (+1/0) at 1.75 eV; (0/−1) at 1.94 eV.", "At a charge of +1, it has 4 S at 2.34 to 2.46 Å, where Ga had 4 S at 2.20 to 2.33 Å. At a charge of 0, with one unpaired electron and 82% of the atoms' spin on one Sn and three S, it has 4 S at 2.46 to 2.73 Å, where Ga had 4 S at 2.20 to 2.33 Å, and lies 0.4 Å off the site. At a charge of −1, it has 5 S at 2.55 to 3.08 Å, where Ga had 4 S at 2.20 to 2.33 Å, and lies 0.4 Å off the site.", "The charge 0 is stable by only 0.04 eV, which is within this method's error, so it may not be stable at all. HSE06 often makes so wide a gap too narrow, by a few tenths of an eV or, in the widest, by over 2 eV, so levels may lie further from one edge or both than is given, and one just inside the true gap may be missed."]}, "run_times": {"this_property": ["Our DFT code, r²SCAN single point (10 atoms, 48 k-points): 10 s on 4 vCPUs (AMD EPYC).", "Our DFT code, HSE06 single point with band energies (10 atoms, 48 k-points, bands at 3 k-points): 65 s on 16 vCPUs (AMD EPYC).", "Our DFT code, r²SCAN single point with band energies (10 atoms, 100 k-points, bands at 4 k-points): 10 s on 4 vCPUs (AMD EPYC).", "Our DFT code, r²SCAN DFPT Γ-point phonons, permittivity and Born charges with their ground state (10 atoms, 72 k-points, further k-points of its own for the field's response): 42 s on 16 vCPUs (AMD EPYC).", "pydefect, finite-size charge corrections, 11 runs: 2 to 3 s each on 4 vCPUs, summing to 23 s.", "Its runs, timed or not, include those on the perfect crystal, and the semilocal search for the defect's structures."]}}